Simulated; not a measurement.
{"formula": "YTaNi2Sn2", "space_group": "Pmn2_1", "property": "refractive index and optical absorption", "method": {"name": "r²SCAN by independent particles, moved to HSE06's gap, without excitons, local fields, phonons or spin–orbit coupling", "program": "dft", "known_error": "In our tests on 54 crystals with direct gaps over 1.2 eV, it missed the refractive index measured below the gap by 3% on average, while Abbe numbers were about a quarter too high, and absorption near the edge was often only half the measured."}, "notes": ["The onsets share the error of HSE06's gap. In our tests on eight compounds of Cr, Fe, Co or Ni without moments, HSE06's gap was always wider than the measured one, by 0.5 to 2.3 eV, about as much as it lay above plain r²SCAN's.", "The remaining notes are on the crystal's structure and ground state.", "In an intermetallic compound, boride, carbide or silicide of a transition metal, the gap in r²SCAN can be too wide as well as too narrow."], "structure": {"cell": {"a": 4.315, "b": 8.74, "c": 6.166}, "sites": [["Y", "2a", 0, 0.1206, 0], ["Ta", "2a", 0, 0.6229, 0.0101], ["Ni", "2a", 0, 0.3905, 0.2682], ["Ni", "2a", 0, 0.8496, 0.2353], ["Sn", "2a", 0, 0.1373, 0.4966], ["Sn", "2a", 0, 0.6198, 0.5169]], "relaxed_in": "r²SCAN", "starting_structure": "a calculated one from the Open Quantum Materials Database"}, "values": {"refractive_index_at_long_wavelengths": 4.6, "electronic_permittivity": 21.2, "refractive_index_at_589_nm": 4.73, "refractive_index_at_589_nm_by_polarisation": {"along a": 4.71, "along b": 4.69, "along c": 4.79}, "birefringence_at_long_wavelengths": 0.033, "birefringence_at_589_nm": 0.104, "abbe_number": null, "onset_of_direct_absorption_at_1_per_μm_eV": 0.9, "onset_above_band_gap_eV": 0.46, "onset_of_direct_absorption_at_10_per_μm_eV": 1.21, "direct_absorption_at_589_nm_per_μm": 47, "efficiency_of_an_ideal_solar_cell_0.5_μm_thick_by_direct_absorption_percent": 8.9}, "ground_state": {"method": "r²SCAN", "program": "dft", "energy_above_hull_meV_per_atom": 0, "magnetic_order": "none"}, "notes_on_the_results": {"notes": ["Every transition is moved down by 0.01 eV, which makes the least direct gap 0.55 eV, as in HSE06. The band gap in HSE06 is 0.44 eV, and without phonons nothing is absorbed between the two.", "The transition across r²SCAN's least direct gap, at Γ, is weak: its Kane energy 2|p|²/m is 0.02 eV, as a mean over polarisations (0.00 along a, 0.00 along b and 0.05 along c). The first transition at that point whose mean Kane energy is 1 eV or more lies 2.16 eV higher.", "Direct absorption that is under 1 per μm, but can still matter in a thick piece, begins at the least direct gap of 0.55 eV.", "Some polarisation reaches 1 per μm at 0.79 eV, and at 0.99 eV all of them do, a spread of 0.20 eV. By axis, it is first reached at 0.79 eV along a, 0.99 eV along b and 0.98 eV along c.", "Up to 8 eV, the mean ε₂, smoothed by 0.1 eV, has a peak of 23 at 2.4 eV.", "Light of 589 nm lies above the direct gap, so the index there is the real part of a complex one, which we haven't tested and which can change fast with the wavelength. The mean index doesn't rise from 656 nm to 486, where it is 4.87 and 3.76, so it has no Abbe number.", "Sunlight (AM1.5G) offers 66.8 mA/cm² above the band gap of 0.44 eV, of which a film 500 nm thick on a mirror, with no reflection at its front, absorbs 53.3 by direct transitions. With only the radiative loss of a perfect absorber with that gap, a film's efficiency would be 8.9%."]}, "run_times": {"this_property": ["HSE06 single point with band energies (12 atoms, 105 k-points, bands at 7 k-points): 53 s on 16 vCPUs (AMD EPYC).", "r²SCAN single point with independent-particle optics (12 atoms, 140 k-points, 70-point k-mesh for the optics, 174 bands, k·p interpolation between the k-points): 2.3 min on 4 vCPUs (AMD EPYC).", "r²SCAN single point with independent-particle optics (12 atoms, 140 k-points, 1 k-point for the optics, 58 empty bands): 66 s on 4 vCPUs (AMD EPYC).", "Together these used 28 vCPU-minutes."]}}